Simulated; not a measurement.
{"formula": "C2H14N6O6P2Zn", "space_group": "Fdd2", "property": "band gap", "method": {"name": "HSE06, without phonons or spin–orbit coupling, but for the values that name the coupling", "program": "dft"}, "structure": {"cell": {"a": 11.465, "b": 14.993, "c": 14.33}, "sites": [["Zn", "8a", 0, 0, 0.0002], ["C", "16b", 0.1174, 0.1129, 0.5571], ["P", "16b", 0.1224, 0.1708, 0.0774], ["O", "16b", 0.0443, 0.0888, 0.0912], ["O", "16b", 0.0965, 0.224, 0.9908], ["O", "16b", 0.1184, 0.2281, 0.1672], ["N", "16b", 0.0365, 0.1142, 0.6238], ["N", "16b", 0.0553, 0.2968, 0.8068], ["N", "16b", 0.1202, 0.1762, 0.4923], ["H", "16b", -0.0042, 0.291, 0.7546], ["H", "16b", 0.0196, 0.3339, 0.1306], ["H", "16b", 0.012, 0.3889, 0.3219], ["H", "16b", 0.0435, 0.0691, 0.6759], ["H", "16b", 0.052, 0.2196, 0.4883], ["H", "16b", 0.0703, 0.423, 0.6899], ["H", "16b", 0.059, 0.2519, 0.8595]], "relaxed_in": "r²SCAN+rVV10", "starting_structure": "a measured one from the Crystallography Open Database"}, "values": {"band_gap_eV": 6.7, "gap_type": "direct", "valence_top_at": "Γ", "conduction_bottom_at": "Γ", "least_direct_gap_eV": 6.7, "band_gap_with_spin_orbit_eV": 6.7}, "ground_state": {"method": "r²SCAN+rVV10", "program": "dft", "energy_above_hull_meV_per_atom": 67, "band_gap_eV": 5.54, "magnetic_order": "none"}, "notes_on_the_results": {"notes": ["Spin–orbit coupling doesn't change the gap in r²SCAN on this structure, and so is taken not to change HSE06's."], "on_the_method": {"known_error": "In our tests on 19 crystals other than halides to which it gave over 6 eV, HSE06 missed the measured gap, mostly an edge of absorption, by 0.65 eV on average, and was usually too narrow."}}, "run_times": {"this_property": ["HSE06 single point (62 atoms, 2×2×2 k-mesh): 22 s on 16 vCPUs (AMD EPYC).", "r²SCAN single point (62 atoms, 16 k-points): 27 s on 4 vCPUs (AMD EPYC).", "r²SCAN single point (62 atoms, 4×4×4 k-mesh): 22 s on 16 vCPUs (AMD EPYC).", "r²SCAN single point with band energies, 2 runs (62 atoms, 16 k-points): 14 s (bands at 4 k-points) and 43 s (bands at 48 k-points) on 16 vCPUs (AMD EPYC).", "r²SCAN+SOC single point with band energies (62 atoms, 16 k-points, with a search for the band edges over many further k-points): 3.5 min on 16 vCPUs (AMD EPYC).", "Together these used 86 vCPU-minutes.", "Of these, the runs added for a study of the band edges with spin–orbit coupling (methods run: r²SCAN, r²SCAN+SOC) used 80 vCPU-minutes.", "A calculation may also rest on runs that weren't added for it."]}}